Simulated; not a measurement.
{"formula": "C12H9BrO", "space_group": "Cc", "property": "refractive index and optical absorption", "method": {"name": "r²SCAN+rVV10 by independent particles, moved to HSE06's gap, without excitons, local fields, phonons or spin–orbit coupling", "program": "dft", "known_error": "In our tests on three crystals of molecules or rare-gas atoms the refractive index was 6 to 9% too high, partly because their relaxed cells are denser than the measured ones."}, "notes": ["Local fields, which are strong in a molecule or a molecular ion, would lower the index most along its bonds, and can halve the birefringence, though they hardly changed a carbonate's.", "The onsets rest on HSE06's gap, which is too narrow in such crystals, and leave out excitons, which lower a real edge and so take back much of that error, or reverse it. In our two tests, that gap lay 0.3 and 0.4 eV above the measured edge of absorption.", "Coordinates of k are in the reciprocal axes of the conventional cell.", "The remaining notes are on the crystal's structure and ground state.", "In a crystal of molecules, the gap in r²SCAN+rVV10 was typically 35 to 45% narrower than by G₀W₀ in our tests."], "values": {"refractive_index_at_long_wavelengths": 1.81, "electronic_permittivity": 3.27, "refractive_index_at_589_nm": 1.86, "refractive_index_at_589_nm_by_polarisation": {"along b": 1.64, "nearly perpendicular to the ab plane": 1.85, "at 7° from a": 2.06}, "birefringence_at_long_wavelengths": 0.367, "birefringence_at_589_nm": 0.414, "abbe_number": 22, "onset_of_direct_absorption_at_1_per_μm_eV": 4.47, "onset_above_band_gap_eV": 0.11, "onset_of_direct_absorption_at_10_per_μm_eV": 4.61, "direct_absorption_at_589_nm_per_μm": 0, "efficiency_of_an_ideal_solar_cell_0.5_μm_thick_by_direct_absorption_percent": 0.0}, "structure": {"cell": {"a": 23.532, "b": 7.329, "c": 5.692, "beta": 98.56}, "sites": [["C", "4a", 0, 0.1581, 0], ["C", "4a", 0.0164, 0.2429, 0.2182], ["C", "4a", 0.119, 0.2394, 0.2291], ["C", "4a", 0.12, 0.3249, 0.0113], ["C", "4a", 0.1692, 0.1683, 0.3569], ["C", "4a", 0.172, 0.3406, 0.9237], ["C", "4a", 0.2211, 0.1853, 0.2704], ["C", "4a", 0.2218, 0.2718, 0.0538], ["C", "4a", 0.402, 0.25, 0.5136], ["C", "4a", 0.4193, 0.1648, 0.7308], ["C", "4a", 0.4425, 0.3372, 0.3982], ["C", "4a", 0.4766, 0.1679, 0.8344], ["H", "4a", 0.0315, 0.0874, 0.913], ["H", "4a", 0.0814, 0.3822, 0.9115], ["H", "4a", 0.1673, 0.1017, 0.5254], ["H", "4a", 0.1734, 0.4081, 0.7558], ["H", "4a", 0.26, 0.1304, 0.371], ["H", "4a", 0.3572, 0.249, 0.4335], ["H", "4a", 0.3884, 0.0943, 0.8211], ["H", "4a", 0.4294, 0.4043, 0.229], ["H", "4a", 0.4903, 0.1042, 1.0053], ["O", "4a", 0.0715, 0.2302, 0.3418], ["Br", "4a", 0.2922, 0.2967, 0.9303]], "relaxed_in": "r²SCAN+rVV10", "starting_structure": "a measured one from the Crystallography Open Database"}, "ground_state": {"method": "r²SCAN+rVV10", "program": "dft", "energy_above_hull_meV_per_atom": 220, "magnetic_order": "none"}, "notes_on_the_results": {"notes": ["Every transition is moved up by 0.80 eV, which makes the least direct gap 4.39 eV, as in HSE06. The band gap in HSE06 is 4.36 eV, and without phonons nothing is absorbed between the two.", "The transition across r²SCAN+rVV10's least direct gap, at the zone-boundary point k = (1, 0, 0), is weak: its Kane energy 2|p|²/m is 0.07 eV, as a mean over polarisations. The first transition at that point whose mean Kane energy is 1 eV or more lies 0.56 eV higher.", "Some polarisation reaches 1 per μm at 4.44 eV, and at 4.58 eV all of them do, a spread of 0.14 eV. The first polarisation lies along b and the last at 34° from a, 90° apart.", "Up to 11 eV, the mean ε₂, smoothed by 0.1 eV, has peaks of 4.2 at 5.1 eV, 5.2 at 5.9 eV and 2.2 at 9.7 eV.", "The remaining notes are on the crystal's structure and ground state.", "Its volume ends 5% smaller than in the measured structure from which it began. The calculation leaves out thermal and zero-point expansion."]}, "run_times": {"this_property": ["HSE06 single point with band energies (46 atoms, 12 k-points, bands at 8 k-points): 33 s on 16 vCPUs (AMD EPYC).", "r²SCAN+rVV10 single point with independent-particle optics (46 atoms, 32 k-points, 185 bands, k·p interpolation between the k-points): 37 s on 16 vCPUs (AMD EPYC).", "r²SCAN+rVV10 single point with independent-particle optics (46 atoms, 32 k-points, 1 k-point for the optics, 71 empty bands): 19 s on 16 vCPUs (AMD EPYC).", "Together these used 24 vCPU-minutes."]}}